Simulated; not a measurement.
{"formula": "Hf2ON2", "space_group": "P1", "property": "relaxed structure and formation energy", "method": {"name": "r²SCAN", "program": "dft", "known_error": "On compounds other than oxides and halides in our tests, it missed measured formation enthalpies by 0.06 eV per atom and volumes by 1.6% on average. Its competing phases and elements may have used one too. Put on one zero, their energies agreed within 0.13 meV per atom in nine of ten, but about one magnetic run in fifty ended in another state."}, "notes": ["A learned potential took the relaxation's first steps, and DFT finished it. No distortion of lower symmetry was looked for, except any that an order of spins or orbitals brings, so the crystal may be unstable against one.", "The values with spin–orbit coupling rest on a further run, with no atom moved. All the others leave it out.", "The hull is built from a list of measured and predicted phases of these elements, in the same method. Most of those were relaxed by a learned potential and then loosely by DFT, which in a few left the potential's cell as it was.", "In our tests the cohesive energies of 22 transition metals missed by 0.4 eV per atom on average, and a compound carries its elements' errors in proportion.", "A label such as Hf1 counts that element's sites, in the structure's order.", "The formation energy is relative to hcp Hf, O₂ molecules and N₂ molecules.", "The relaxed crystal is itself among the listed phases, one from the Materials Project.", "The gap in r²SCAN is typically 20 to 30% too narrow, by our tests."], "values": {"formation_energy_eV_per_atom": -2.47, "energy_above_hull_meV_per_atom": 0, "cohesive_energy_eV_per_atom": 7.5, "band_gap_eV": 2.35, "gap_is_direct": false, "least_direct_gap_eV": 2.53, "density_g_per_cm3": 10.49, "volume_Å3_per_atom": 12.69, "magnetic_order": "none", "formation_energy_with_spin_orbit_eV_per_atom": -2.466, "band_gap_with_spin_orbit_eV": 2.34, "least_direct_gap_with_spin_orbit_eV": 2.51, "dimensions_of_bonding": 3, "is_polar": true, "nearest_neighbours_Å": {"Hf–N": 2.07, "Hf–O": 2.13}, "neighbours": {"Hf1, Hf3, Hf4, Hf7, Hf13 and Hf16": "4 N at 2.09 to 2.25 Å and 2 O at 2.13 to 2.30 Å", "Hf2": "3 N (1 at 2.11 and 2 at 2.16 Å) and 3 O (2 at 2.14 and 1 at 2.18 Å)", "Hf5, Hf10 and Hf12": "5 N at 2.11 to 2.25 Å and 1 O at 2.21 to 2.27 Å", "Hf6, Hf8, Hf9 and Hf11": "4 N at 2.07 to 2.20 Å and 2 O at 2.17 to 2.32 Å", "Hf14 and Hf15": "3 N at 2.07 to 2.10 Å and 3 O at 2.16 to 2.29 Å", "O1, O2, O3, O4, O5, O6, O7 and O8": "4 Hf at 2.13 to 2.32 Å", "N1, N4, N5, N6, N7, N9, N10, N11, N12, N13, N14, N15 and N16": "4 Hf at 2.07 to 2.25 Å", "N2 and N3": "4 Hf at 2.10 to 2.23 Å", "N8": "4 Hf at 2.09 to 2.17 Å"}, "shortest_distances_of_other_pairs_Å": {"Hf–Hf": 3.2}, "lowest_mixture_of_other_formulas": [{"formula": "Hf3O3N2", "space_group": "Cmc2_1", "share_of_atoms": 0.533, "formation_energy_eV_per_atom": -2.988, "structure_is_from": "our own calculations"}, {"formula": "Hf3N4", "space_group": "Pnma", "share_of_atoms": 0.467, "formation_energy_eV_per_atom": -1.873, "structure_is_from": "the Materials Project"}], "energy_above_that_mixture_meV_per_atom": -3}, "structure": {"cell": {"a": 8.682, "b": 8.698, "c": 8.708, "alpha": 109.31, "beta": 109.46, "gamma": 109.4}, "sites": [["Hf", "1a", 0, 0, 0], ["Hf", "1a", 0.0009, 0.4946, 0.5058], ["Hf", "1a", 0.0414, 0.2893, 0.8243], ["Hf", "1a", 0.2153, 0.2554, 0.547], ["Hf", "1a", 0.2511, 0.046, 0.7928], ["Hf", "1a", 0.2645, 0.5433, 0.2958], ["Hf", "1a", 0.2831, 0.8254, 0.0491], ["Hf", "1a", 0.4671, 0.7844, 0.7496], ["Hf", "1a", 0.4935, 0.0641, 0.5754], ["Hf", "1a", 0.5007, 0.5711, 0.0822], ["Hf", "1a", 0.5311, 0.2798, 0.3179], ["Hf", "1a", 0.7155, 0.7561, 0.5416], ["Hf", "1a", 0.7454, 0.0401, 0.3], ["Hf", "1a", 0.7558, 0.5509, 0.809], ["Hf", "1a", 0.7722, 0.3156, 0.0387], ["Hf", "1a", 0.9647, 0.7889, 0.2588], ["O", "1a", 0.0047, 0.2644, 0.066], ["O", "1a", 0.0236, 0.5842, 0.3046], ["O", "1a", 0.1999, 0.7597, 0.7573], ["O", "1a", 0.4829, 0.3134, 0.5556], ["O", "1a", 0.5203, 0.8018, 0.0179], ["O", "1a", 0.7843, 0.2989, 0.779], ["O", "1a", 0.8018, 0.5505, 0.5723], ["O", "1a", 0.987, 0.0521, 0.2545], ["N", "1a", 0.0209, 0.7668, 0.0309], ["N", "1a", 0.2155, 0.9907, 0.5145], ["N", "1a", 0.2372, 0.5702, 0.0535], ["N", "1a", 0.2582, 0.5014, 0.5278], ["N", "1a", 0.2843, 0.0831, 0.0632], ["N", "1a", 0.2979, 0.3109, 0.8235], ["N", "1a", 0.4799, 0.4922, 0.2841], ["N", "1a", 0.4878, 0.8088, 0.5165], ["N", "1a", 0.5107, 0.0244, 0.3263], ["N", "1a", 0.5233, 0.0683, 0.8374], ["N", "1a", 0.7037, 0.5202, 0.0173], ["N", "1a", 0.7121, 0.7712, 0.8035], ["N", "1a", 0.7422, 0.271, 0.2511], ["N", "1a", 0.7628, 0.8131, 0.3352], ["N", "1a", 0.9743, 0.2731, 0.5635], ["N", "1a", 0.9774, 0.0066, 0.7496]], "relaxed_in": "r²SCAN", "before_relaxation": {"source": "a calculated one from the Materials Project", "space_group": "P1", "cell": {"a": 8.653, "b": 8.668, "c": 8.677, "alpha": 109.33, "beta": 109.46, "gamma": 109.39}, "sites": [["Hf", "1a", 0, 0, 0], ["Hf", "1a", 0.0009, 0.4947, 0.5056], ["Hf", "1a", 0.0414, 0.2893, 0.8245], ["Hf", "1a", 0.2151, 0.2552, 0.547], ["Hf", "1a", 0.2511, 0.0459, 0.7928], ["Hf", "1a", 0.264, 0.5433, 0.2956], ["Hf", "1a", 0.2835, 0.8259, 0.049], ["Hf", "1a", 0.4668, 0.7847, 0.7496], ["Hf", "1a", 0.4936, 0.0647, 0.5757], ["Hf", "1a", 0.5005, 0.5715, 0.0823], ["Hf", "1a", 0.5316, 0.2801, 0.3183], ["Hf", "1a", 0.7151, 0.7559, 0.5415], ["Hf", "1a", 0.7456, 0.0401, 0.2998], ["Hf", "1a", 0.7556, 0.5507, 0.8083], ["Hf", "1a", 0.7729, 0.3164, 0.0388], ["Hf", "1a", 0.9644, 0.7888, 0.2582], ["O", "1a", 0.0049, 0.2645, 0.0658], ["O", "1a", 0.0232, 0.5841, 0.3039], ["O", "1a", 0.2, 0.7599, 0.757], ["O", "1a", 0.4828, 0.3134, 0.5558], ["O", "1a", 0.5201, 0.8023, 0.0179], ["O", "1a", 0.7846, 0.2994, 0.7795], ["O", "1a", 0.8014, 0.5499, 0.5718], ["O", "1a", 0.9868, 0.0517, 0.2542], ["N", "1a", 0.0209, 0.7669, 0.0304], ["N", "1a", 0.2153, 0.9908, 0.5144], ["N", "1a", 0.2372, 0.5706, 0.0535], ["N", "1a", 0.2579, 0.5013, 0.5274], ["N", "1a", 0.2845, 0.0831, 0.0632], ["N", "1a", 0.2978, 0.311, 0.8237], ["N", "1a", 0.4797, 0.4924, 0.2843], ["N", "1a", 0.4873, 0.809, 0.5166], ["N", "1a", 0.5112, 0.025, 0.3266], ["N", "1a", 0.5234, 0.0688, 0.8374], ["N", "1a", 0.7037, 0.5208, 0.0172], ["N", "1a", 0.7119, 0.7712, 0.8032], ["N", "1a", 0.7426, 0.271, 0.251], ["N", "1a", 0.7625, 0.813, 0.335], ["N", "1a", 0.9743, 0.2732, 0.5635], ["N", "1a", 0.9774, 0.0064, 0.7496]]}}, "notes_on_the_results": {"notes": ["Another structure of this formula, one from the Materials Project in space group P1 too, lies 5 meV per atom above the crystal, which counts as a tie, and has nearly the same volume.", "No moments survive from a start with parallel spins.", "The band gap is indirect, from a point near k = (−0.4, 0.33, 0.4) to Γ. The least direct gap lies at a point near k = (−0.05, 0.07, 0.06). Here k is in the reciprocal axes of the conventional cell."]}, "run_times": {"relaxation_and_ground_state": ["The learned potential PET-MAD, first guess at the structure, which DFT may not use (40 atoms): 22 s on 4 vCPUs (AMD EPYC).", "r²SCAN single point (40 atoms, 3×3×3 k-mesh, spin-polarised): 4 s on one H100 GPU.", "r²SCAN single point (40 atoms, 96 k-points): 2.1 min on 16 vCPUs (Intel Xeon).", "r²SCAN single point (40 atoms, 18 k-points): 42 s on 4 vCPUs (AMD EPYC 9R45).", "r²SCAN relaxation (40 atoms, 3×3×3 k-mesh, 6 steps): 5 s on one H100 GPU.", "r²SCAN single point with band energies (40 atoms, 3×3×3 k-mesh, bands at 120 k-points): 2.5 min on 16 vCPUs (Intel Xeon).", "r²SCAN single point with band energies (40 atoms, 3×3×3 k-mesh, bands at 22 k-points): 4 s on one H100 GPU.", "r²SCAN single point with band energies (40 atoms, 3×3×3 k-mesh, bands at 30 k-points): 2.8 min on 4 vCPUs (Intel Xeon 6975P-C).", "r²SCAN+SOC single point with band energies (40 atoms, 18 k-points, bands at 15 k-points): 2.0 min on 16 vCPUs (AMD EPYC).", "Together these used 2.0 vCPU-hours and 14 s of an H100."]}}